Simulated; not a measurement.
{"formula": "Ca2UO5", "space_group": "P2_1/c", "property": "elastic stiffness", "method": {"name": "r²SCAN, from the stresses under strains of about 1% with the atoms relaxed, at 0 K", "program": "dft", "known_error": "In our tests of r²SCAN on semiconductors and insulators without moments, the bulk modulus was typically 6% from the measured one (167 crystals), and the shear modulus 4%, mostly too high (57)."}, "notes": ["The constants are the independent ones, in Voigt's notation, with x along a and y in the plane of a and b.", "The first three moduli are a polycrystal's, as Hill's means of Reuss's and Voigt's bounds, and they give the sound speeds and the Debye temperature. The hydrostatic bulk modulus is a single crystal's, in the limit of zero pressure. The minimum conductivity is Cahill's estimate of what vibrations alone would carry in the same solid fully disordered, at high temperature, and isn't the crystal's.", "An elastically stable crystal can still have unstable vibrations.", "The values leave out spin–orbit coupling.", "The remaining notes are on the crystal's structure and ground state.", "Where empty 5f levels set the gap, that in r²SCAN can be far narrower than a hybrid functional's, and we haven't tested it against measurement.", "With spin–orbit coupling a gap in r²SCAN is usually too narrow, so it needn't be nearer the real one than the gap without."], "structure": {"cell": {"a": 7.895, "b": 5.453, "c": 11.4, "beta": 108.18}, "sites": [["Ca", "4e", 0.1531, 0.007, 0.3617], ["Ca", "4e", 0.3465, 0.5594, 0.182], ["U", "2a", 0, 0, 0], ["U", "2b", 0.5, 0, 0], ["O", "4e", 0.0531, 0.6715, 0.6733], ["O", "4e", 0.1174, 0.1929, 0.5706], ["O", "4e", 0.2497, 0.6836, 0.5032], ["O", "4e", 0.3788, 0.219, 0.8561], ["O", "4e", 0.4826, 0.7445, 0.8679]], "relaxed_in": "r²SCAN", "starting_structure": "a calculated one from the Materials Project"}, "values": {"bulk_modulus_GPa": 99.5, "shear_modulus_GPa": 36.1, "young_modulus_GPa": 96.7, "poisson_ratio": 0.34, "elastically_stable": true, "elastic_constants_GPa": {"C11": 158, "C12": 62.5, "C13": 55.3, "C22": 174, "C23": 68.1, "C33": 196, "C44": 39.5, "C55": 31.1, "C66": 16.4, "C15": 2.8, "C25": -9.6, "C35": 1.9, "C46": 0.7}, "density_g_per_cm3": 5.67, "hydrostatic_bulk_modulus_GPa": 99.0, "bulk_modulus_bounds_GPa": [99.0, 100.0], "shear_modulus_bounds_GPa": [32.1, 40.2], "universal_anisotropy_index": 1.3, "bulk_over_shear_modulus": 2.75, "young_moduli_along_x_y_z_GPa": [129, 133, 161], "linear_compressibilities_along_x_y_z_per_TPa": [4.06, 3.2, 2.85], "longitudinal_sound_speed_km_per_s": 5.1, "transverse_sound_speed_km_per_s": 2.52, "mean_sound_speed_km_per_s": 2.83, "debye_temperature_K": 345, "minimum_lattice_thermal_conductivity_W_per_m_K": 0.95}, "measured": ["Measured: density 5.55 g/cm³ (294.65 K)."], "ground_state": {"method": "r²SCAN", "program": "dft", "energy_above_hull_meV_per_atom": 26, "magnetic_order": "none"}, "run_times": {"this_property": ["r²SCAN relaxation in a fixed cell for the elastic constants, 9 runs (32 atoms, 36 k-points): from 25 s to 40 s (both of those: 5 steps) on 16 vCPUs (AMD EPYC), summing to 4.7 min."]}}